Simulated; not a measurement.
{"material": "amorphous SiO₂/largely crystalline HfO₂ with an oxide layer of 75% Mo and 25% Gd", "family": "dipole layers between amorphous silica and largely crystalline hafnia", "design": {"dopant": "Mo", "codopant": "Gd", "share": 25}, "added_cations_1e14_per_cm2": {"Gd": 1.81, "Mo": 5.44}, "method": "Learned potentials made this structure. NEP89 quenched the two films, and PET-MAD relaxed them, and then, with every mass set to 25 u, melted the middle of the stack at 5000 K, held it at 3200 K for 4.5 ps, cooled it to 1400 K in 9 ps and then to 100 K, and relaxed it. r²SCAN in VASP at 420 eV (PAW, Γ point, dipole correction) then relaxed it for up to 12 steps, towards 0.12 eV/Å. Atoms tagged 0 stayed where the potentials put them, and those tagged 2 moved as one body. A threshold shift is the vacuum step of a blank, which is the same stack with a layer of HfO₂, less this stack's. The learned potential is poor for open 4f shells, so it melted Y in place of Gd, and only the DFT relaxation tells the two apart. There Gd is trivalent, with its 4f electrons held in the core, so their levels are left out of the gap. Our DFT code has no PAW file of Eu, Gd or Yb with 4f in the core, so VASP calculated these cells. The undoped ones are our DFT code's.", "check_against_measurements": "This method missed its check: for six elements, differences between mean shifts were 0.32 V off, where 0.25 was allowed and predicting no change gives 0.44. That supports a large change's direction, and not its size. The other quantities are unchecked. Measured with Gd alone, in other stacks: about −0.35 V from a cap of unknown dose, though +0.11 V without the gate's silicon overlayer (Caraveo-Frescas et al., Applied Physics Letters, 2012). No measured shift was compared for Mo.", "limits": "There is no silicon channel, gate metal or fixed charge, and the layer was put at the interface by hand. The potentials have no explicit long-range electrostatics. PET-MAD's energies favour large dipoles more than r²SCAN's do, so it probably exaggerates differences between layers. The slab's free faces can set its gap. The melt's height is fixed by an assumed volume for each oxide, which the added thickness mostly repeats.", "note": "This is one small glass. Its step scatters from glass to glass by 0.6 to 1.2 V, depending on the layer, so only the mean of many is a prediction. A state's shares are of its weight inside VASP's PAW spheres, and another division would give other shares.", "zero_of_the_shifts": "The blank only adds HfO₂ to HfO₂, which should shift nothing, yet its vacuum step lies 0.26 ± 0.05 V from that of the stack with no layer, for an unknown cause. So the zero of these shifts is unsure by about that much, and those from the blank were mostly more negative than the measured ones.", "threshold_shift_of_all_cells_V": {"mean": -0.372, "standard_error": 0.076, "cells": 127, "mean_from_the_stack_with_no_layer": -0.111}, "r2SCAN": {"vacuum_step_hafnia_less_silica_eV": -1.375, "slab_gap_eV": 2.276, "highest_filled_state_shares": {"Si": 0.0, "O": 0.94, "Hf": 0.06, "Gd": 0.0, "Mo": 0.0}, "lowest_empty_state_shares": {"Si": 0.0, "O": 0.24, "Hf": 0.03, "Gd": 0.01, "Mo": 0.72}, "threshold_shift_V": -0.707, "largest_force_left_eV_per_angstrom": 0.184, "dopants": {"Gd": {"effective_coordination_number": 6.11, "oxygen_bond_angstrom": 2.37, "share_of_its_oxygens_on_Si": 0.31, "share_of_its_oxygens_on_Hf": 0.38}, "Mo": {"effective_coordination_number": 4.12, "oxygen_bond_angstrom": 1.8, "share_of_its_oxygens_on_Si": 0.23, "share_of_its_oxygens_on_Hf": 0.42}}, "Si_O_Si_bridges": 43, "oxygens_on_one_Si": 10, "O_O_bonds": 0}, "structure_from_the_learned_potentials": {"cell_angstrom": [10.5, 10.5, 30.0], "elements": "Si Si Si O O Si O Si O O O O O Si O Si O Si O O O Si O O Si O O O O O Si Si Si O Si Si O Si O O O O Si O Si O O O O O Si Si O O O Si Si O O O Si O O Si O O O O O O O O Hf O O O Hf O O O O O O O O O O O Hf Hf O O O O Hf O Hf Hf Hf Hf Hf O O O O Hf O Hf O Hf Hf O O O O Hf O O Hf O Hf Hf Hf O O Hf Hf O Hf Hf O O O O Hf O O O O O O O O O O Gd Mo Mo O O O Mo O O Mo O O O O O O O O Mo O O O O Mo O O Gd O", "tags": "10000010011110101010001000001111110011000001101000111111111011110110100012221221221222211111122111212121121212221121112221122111221221211122122111111111111111111111111111111", "positions_angstrom": [[2.862, 2.454, 10.812], [4.351, 6.326, 8.601], [2.448, 8.462, 7.752], [2.838, 4.144, 5.912], [7.627, 9.33, 5.055], [5.653, 1.527, 7.502], [5.349, 0.573, 8.704], [7.677, 0.293, 5.749], [6.146, 0.677, 6.182], [9.287, 1.754, 12.031], [8.448, 6.1, 11.969], [3.9, 6.246, 10.181], [0.795, 10.241, 12.827], [7.079, 5.138, 5.855], [6.944, 0.5, 12.14], [1.261, 4.443, 6.162], [2.329, 3.528, 9.744], [0.442, 7.311, 6.103], [2.127, 4.412, 14.738], [1.574, 8.473, 6.369], [0.241, 3.421, 5.361], [9.214, 2.897, 5.677], [7.896, 3.656, 10.816], [8.537, 1.519, 5.018], [8.112, 7.9, 5.685], [5.745, 7.101, 8.443], [7.882, 7.853, 7.306], [10.353, 6.924, 7.554], [10.342, 3.467, 10.14], [7.458, 8.548, 11.278], [0.279, 7.221, 9.104], [8.785, 7.596, 11.368], [7.45, 5.198, 11.015], [0.791, 5.863, 9.829], [7.291, 6.694, 8.295], [4.309, 4.074, 6.591], [2.884, 8.094, 13.412], [6.284, 9.586, 11.665], [3.362, 9.729, 8.1], [4.557, 2.524, 6.903], [8.149, 4.062, 5.293], [8.451, 0.153, 7.167], [8.473, 1.536, 8.035], [9.583, 7.841, 9.976], [4.15, 10.376, 9.435], [7.405, 5.312, 7.446], [1.445, 8.344, 9.031], [3.285, 7.091, 7.667], [7.002, 2.208, 8.105], [9.685, 7.836, 5.25], [10.217, 9.253, 13.548], [9.107, 2.58, 10.658], [7.777, 6.151, 9.708], [5.553, 0.813, 14.799], [4.335, 9.001, 15.547], [8.237, 1.041, 13.068], [1.66, 1.037, 13.148], [8.931, 1.387, 9.563], [8.889, 10.181, 13.721], [4.376, 4.826, 8.025], [0.882, 3.405, 14.938], [1.761, 2.04, 11.903], [1.146, 1.902, 14.387], [0.961, 4.316, 9.374], [0.984, 4.418, 7.782], [3.273, 1.036, 10.142], [4.994, 9.585, 10.618], [9.368, 2.627, 7.275], [5.544, 8.969, 13.01], [7.318, 6.586, 5.12], [1.026, 5.926, 5.524], [5.529, 4.662, 5.665], [0.933, 9.654, 20.738], [3.815, 6.38, 23.159], [6.302, 1.134, 24.918], [3.815, 9.88, 23.161], [6.543, 2.883, 20.867], [6.344, 6.38, 22.962], [1.097, 6.376, 22.982], [5.146, 4.692, 21.262], [6.301, 4.632, 24.916], [3.502, 1.126, 24.979], [7.583, 1.219, 20.571], [8.742, 8.128, 24.982], [1.056, 4.627, 24.939], [6.302, 8.137, 24.912], [9.071, 2.873, 23.167], [5.115, 6.139, 16.06], [6.653, 9.955, 20.868], [3.774, 8.328, 19.89], [5.23, 8.148, 21.344], [2.758, 2.607, 19.716], [2.373, 4.607, 21.188], [6.344, 9.887, 22.958], [2.353, 6.377, 24.562], [5.389, 9.792, 19.216], [1.294, 6.482, 20.913], [8.718, 3.293, 15.721], [10.189, 1.125, 23.462], [1.699, 6.999, 17.86], [7.594, 9.878, 24.546], [4.351, 3.419, 15.303], [1.098, 9.878, 22.981], [5.922, 5.252, 11.423], [3.366, 4.693, 17.532], [2.353, 2.876, 24.562], [7.612, 7.736, 16.688], [10.186, 4.625, 23.464], [7.705, 8.324, 20.687], [7.594, 6.378, 24.549], [2.353, 9.877, 24.562], [9.071, 9.876, 23.165], [10.32, 6.624, 16.685], [2.818, 10.253, 19.965], [6.346, 2.876, 22.959], [1.121, 2.931, 20.912], [10.38, 2.856, 19.232], [0.372, 1.103, 21.374], [7.594, 2.874, 24.548], [3.502, 8.127, 24.978], [4.933, 4.63, 23.443], [3.795, 4.474, 19.794], [6.724, 6.623, 20.672], [1.099, 2.872, 22.98], [3.817, 2.879, 23.163], [9.349, 4.699, 19.447], [4.162, 1.128, 19.393], [4.004, 3.337, 11.606], [4.932, 8.131, 23.44], [4.934, 1.13, 23.442], [5.085, 1.148, 21.257], [1.058, 8.129, 24.939], [8.74, 4.624, 24.98], [10.158, 4.247, 14.254], [10.187, 8.128, 23.464], [7.655, 4.59, 20.606], [10.346, 4.586, 21.319], [10.383, 8.023, 21.387], [1.058, 1.129, 24.939], [8.744, 1.124, 24.981], [2.249, 5.545, 12.152], [9.072, 6.377, 23.17], [3.5, 4.629, 24.977], [2.434, 8.132, 21.355], [2.432, 6.552, 15.824], [0.946, 6.377, 14.004], [5.294, 2.015, 15.984], [3.985, 9.309, 13.894], [3.158, 0.422, 13.539], [8.342, 6.419, 18.861], [0.352, 8.382, 14.714], [3.967, 5.209, 11.854], [9.885, 8.04, 12.485], [5.515, 6.845, 19.134], [8.589, 6.281, 16.95], [9.029, 1.409, 16.862], [1.104, 8.286, 19.127], [8.0, 2.142, 14.208], [4.454, 1.194, 17.341], [5.278, 2.972, 19.312], [0.586, 5.688, 19.085], [6.771, 2.768, 16.525], [0.22, 3.198, 16.403], [3.683, 5.173, 15.863], [4.38, 5.578, 13.501], [8.069, 5.334, 15.511], [3.428, 8.135, 17.856], [1.432, 0.981, 17.261], [10.434, 1.378, 17.955], [2.948, 6.376, 19.544], [8.667, 4.32, 17.6], [5.504, 8.119, 17.302], [10.235, 0.066, 19.128]]}, "structure_after_r2SCAN": {"cell_angstrom": [10.5, 10.5, 30.0], "elements": "Si Si Si O O Si O Si O O O O O Si O Si O Si O O O Si O O Si O O O O O Si Si Si O Si Si O Si O O O O Si O Si O O O O O Si Si O O O Si Si O O O Si O O Si O O O O O O O O Hf O O O Hf O O O O O O O O O O O Hf Hf O O O O Hf O Hf Hf Hf Hf Hf O O O O Hf O Hf O Hf Hf O O O O Hf O O Hf O Hf Hf Hf O O Hf Hf O Hf Hf O O O O Hf O O O O O O O O O O Gd Mo Mo O O O Mo O O Mo O O O O O O O O Mo O O O O Mo O O Gd O", "tags": "10000010011110101010001000001111110011000001101000111111111011110110100012221221221222211111122111212121121212221121112221122111221221211122122111111111111111111111111111111", "positions_angstrom": [[2.858, 2.458, 10.817], [4.351, 6.326, 8.601], [2.448, 8.462, 7.752], [2.838, 4.144, 5.912], [7.627, 9.33, 5.055], [5.653, 1.527, 7.502], [5.374, 0.537, 8.682], [7.677, 0.293, 5.749], [6.146, 0.677, 6.182], [9.232, 1.723, 12.033], [8.412, 6.072, 11.971], [3.864, 6.277, 10.167], [0.713, 10.216, 12.817], [7.079, 5.138, 5.855], [6.881, 0.449, 12.136], [1.261, 4.443, 6.162], [2.318, 3.549, 9.766], [0.442, 7.311, 6.103], [2.071, 4.36, 14.734], [1.574, 8.473, 6.369], [0.241, 3.421, 5.361], [9.214, 2.897, 5.677], [7.896, 3.639, 10.803], [8.537, 1.519, 5.018], [8.112, 7.9, 5.685], [5.745, 7.101, 8.443], [7.882, 7.853, 7.306], [10.353, 6.924, 7.554], [10.342, 3.446, 10.149], [7.402, 8.507, 11.262], [0.263, 7.231, 9.11], [8.742, 7.573, 11.369], [7.437, 5.176, 10.99], [0.747, 5.861, 9.828], [7.291, 6.694, 8.295], [4.309, 4.074, 6.591], [2.771, 8.028, 13.411], [6.225, 9.535, 11.662], [3.362, 9.729, 8.1], [4.557, 2.524, 6.903], [8.149, 4.062, 5.293], [8.451, 0.153, 7.167], [8.473, 1.536, 8.035], [9.587, 7.859, 10.007], [4.151, 10.383, 9.418], [7.405, 5.312, 7.446], [1.44, 8.341, 9.027], [3.285, 7.091, 7.667], [7.002, 2.208, 8.105], [9.685, 7.836, 5.25], [10.143, 9.244, 13.572], [9.102, 2.56, 10.662], [7.803, 6.154, 9.702], [5.434, 0.771, 14.803], [4.214, 8.96, 15.55], [8.162, 1.01, 13.054], [1.617, 0.991, 13.117], [8.937, 1.374, 9.557], [8.82, 10.173, 13.74], [4.376, 4.826, 8.025], [0.826, 3.342, 14.929], [1.733, 1.979, 11.864], [1.144, 1.848, 14.381], [0.946, 4.317, 9.378], [0.984, 4.418, 7.782], [3.3, 1.077, 10.092], [4.95, 9.568, 10.61], [9.368, 2.627, 7.275], [5.463, 8.902, 12.99], [7.318, 6.586, 5.12], [1.026, 5.926, 5.524], [5.529, 4.662, 5.665], [0.692, 9.608, 20.741], [3.566, 6.312, 23.166], [6.053, 1.066, 24.925], [3.566, 9.811, 23.168], [6.288, 2.801, 20.88], [6.095, 6.312, 22.968], [0.848, 6.308, 22.989], [4.894, 4.641, 21.296], [6.052, 4.563, 24.923], [3.254, 1.058, 24.986], [7.306, 1.132, 20.597], [8.493, 8.06, 24.989], [0.808, 4.558, 24.946], [6.053, 8.068, 24.918], [8.822, 2.805, 23.174], [4.909, 6.074, 16.177], [6.385, 9.867, 20.893], [3.501, 8.256, 19.914], [4.95, 8.072, 21.372], [2.523, 2.53, 19.808], [2.094, 4.56, 21.198], [6.095, 9.819, 22.964], [2.105, 6.309, 24.569], [5.129, 9.705, 19.261], [1.02, 6.428, 20.931], [8.647, 3.226, 15.683], [9.94, 1.057, 23.469], [1.432, 6.992, 17.876], [7.346, 9.81, 24.553], [4.255, 3.386, 15.434], [0.85, 9.81, 22.988], [5.896, 5.21, 11.327], [3.138, 4.594, 17.653], [2.104, 2.807, 24.568], [7.374, 7.606, 16.567], [9.937, 4.556, 23.471], [7.393, 8.215, 20.66], [7.346, 6.31, 24.556], [2.104, 9.809, 24.569], [8.822, 9.808, 23.172], [10.112, 6.585, 16.653], [2.577, 10.188, 20.011], [6.097, 2.808, 22.966], [0.861, 2.871, 20.936], [10.211, 2.836, 19.206], [0.101, 1.047, 21.384], [7.345, 2.806, 24.555], [3.253, 8.059, 24.985], [4.684, 4.561, 23.45], [3.53, 4.42, 19.844], [6.413, 6.515, 20.729], [0.85, 2.803, 22.987], [3.568, 2.81, 23.17], [9.105, 4.639, 19.427], [3.898, 1.062, 19.417], [3.986, 3.315, 11.639], [4.683, 8.063, 23.447], [4.685, 1.061, 23.449], [4.828, 1.069, 21.269], [0.809, 8.06, 24.946], [8.492, 4.556, 24.987], [10.089, 4.154, 14.241], [9.938, 8.059, 23.471], [7.39, 4.502, 20.569], [10.073, 4.509, 21.319], [10.134, 7.975, 21.395], [0.809, 1.061, 24.946], [8.495, 1.056, 24.988], [2.219, 5.488, 12.149], [8.823, 6.309, 23.177], [3.252, 4.561, 24.984], [2.158, 8.07, 21.363], [2.244, 6.473, 15.893], [0.852, 6.358, 13.978], [5.194, 1.933, 16.037], [3.901, 9.229, 13.879], [3.11, 0.341, 13.461], [8.076, 6.312, 18.762], [0.289, 8.391, 14.749], [3.949, 5.213, 11.824], [9.805, 8.019, 12.526], [5.225, 6.73, 19.192], [8.381, 6.187, 16.881], [9.033, 1.308, 16.735], [0.861, 8.289, 19.118], [7.888, 2.116, 14.18], [4.382, 1.079, 17.394], [5.005, 2.906, 19.358], [0.275, 5.709, 19.111], [6.722, 2.603, 16.536], [0.168, 3.145, 16.401], [3.491, 5.09, 16.003], [4.425, 5.655, 13.419], [7.919, 5.19, 15.44], [3.19, 8.073, 17.881], [1.453, 1.006, 17.375], [10.37, 1.377, 17.912], [2.651, 6.321, 19.559], [8.548, 4.227, 17.552], [5.321, 8.124, 17.388], [10.109, 0.077, 19.089]]}, "run_times": ["melt and quench of 2 cells with the learned potential PET-MAD, 64 runs (173 atoms): 2,677 to 6,083 s each on 4 vCPUs (AMD EPYC, Intel Xeon).", "r²SCAN relaxation in VASP, 128 runs (173 atoms): 1,698 to 10,120 s each on 16 vCPUs (AMD EPYC, Intel Xeon).", "HSE06 single point in VASP, 4 runs (173 atoms): 1,449 to 2,208 s each on 16 vCPUs (AMD EPYC, Intel Xeon)."]}